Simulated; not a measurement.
{"material": "amorphous Hf₃₅Zr₂₄Lu₂₂Al₁₉ oxide", "family": "amorphous high-κ oxides", "design": {"base": "Hf", "second": "Al", "second_percent": 19, "third": "Lu", "third_percent": 22, "fourth": "Zr", "fourth_percent": 24, "nitrogen": 0}, "nominal_atomic_percent": {"Al": 6.8, "Hf": 12.52, "Lu": 7.87, "O": 64.22, "Zr": 8.59}, "method": "One cell of this glass, which learned potentials quenched from the melt and DFT then relaxed. One cell's values scatter about the glass's. Springs kept the hot anions from pairing. So fast a quench leaves more disorder than a real glass has, and the composition may really crystallise or unmix. VASP then calculated the cells in r²SCAN+rVV10 at one k-point, without spin. A cell counts as relaxed if no force is over 0.15 eV/Å. A learned potential proposes how the ions follow a strain or a field, and directions in which it slides are pinned. That can leave one cell's modulus a fifth too high. The moduli are Voigt's averages, an upper bound. Neighbours are counted within 1.32 times the cation's usual distance to its three nearest anions, and their means are over the cations. The mean bond length averages each kind of bond's median. The formation energy is from the elements' crystals and molecules, whose runs had their own cutoff and k-meshes, with no correction. The electrons' responses are plain r²SCAN's. The spectrum is of independent electrons on a finer mesh, with the empty bands raised by HSE06's shift. Tauc's line is fitted where α is 30,000 to 200,000 per cm, and no gap is given where it ends well below the cells' lowest transitions. The index is at 633 nm, from ε∞ in a finite field, with that spectrum's dispersion.", "check_against_measurements": {"summary": "Against measurements on dense films and bulk glasses of oxides and oxynitrides, this method's mean error, and its root-mean-square error in a change, were: density 1% low and 5% (45 cases); Young's modulus 18% low and 21% (29 cases); index 1% high and 3% (34 cases); dielectric constant κ 3% low and 37% (76 cases); Tauc gap 13% low and 23% (31 cases, and 1 with no value). Over amorphous materials of all sorts, they were 1% high and 2% for 50 bond lengths, and 1% high and 13% for 53 coordination numbers. No formation energy or thermal conductivity was compared.", "properties": {"density": {"bar": "met", "least_change_taken_as_resolved": "12%"}, "Young's modulus": {"bar": "missed, with an error in a change of 21% (23% among films), against a bar of 11% and 64% for predicting no change", "least_change_taken_as_resolved": "26%"}, "refractive index": {"bar": "missed, with an error in a change of 4.1% among films, against a bar of 3.5% and 19% for predicting no change", "least_change_taken_as_resolved": "7%"}, "dielectric constant κ": {"bar": "missed, with an error in a change of 37% (45% among films), against a bar of 15% and 90% for predicting no change", "least_change_taken_as_resolved": "57%"}, "Tauc gap": {"bar": "missed, with an error in a change of 23%, against a bar of 9% and 39% for predicting no change", "least_change_taken_as_resolved": "26%"}, "mean bond length": {"bar": "missed, with an error in a change of 2.7% among films, against a bar of 2% and 22% for predicting no change", "least_change_taken_as_resolved": "4%"}, "mean coordination number": {"bar": "missed, with an error in a change of 13% (15% among films), against a bar of 10% and 69% for predicting no change", "least_change_taken_as_resolved": "17%"}}}, "atoms_in_the_cell": {"Al": 8, "Hf": 12, "Lu": 8, "O": 64, "Zr": 8}, "density_g_per_cm3": 7.41, "youngs_modulus_gpa": 147.077, "mean_coordination": 6.028, "mean_bond_length_angstrom": 2.087, "formation_energy_ev_per_atom": -3.62, "static_dielectric_constant": 15.431, "refractive_index": 2.014, "tauc_gap_ev": 5.503, "bulk_modulus_gpa": 123.567, "shear_modulus_gpa": 56.498, "electronic_dielectric_constant": 3.946, "hse06_gap_between_levels_at_gamma_ev": 5.447, "failures": [], "structure_from_the_learned_potential": {"cubic_cell_side_angstrom": 10.747, "positions_angstrom": {"Al": [[6.252, 1.486, 4.986], [9.298, 3.752, 1.242], [3.361, 9.555, 2.978], [5.968, 5.906, 5.087], [5.001, 5.88, 7.731], [7.454, 9.297, 9.042], [3.669, 7.991, 5.349], [0.806, 2.708, 4.107]], "Hf": [[8.184, 7.637, 6.713], [5.187, 10.268, 7.499], [2.821, 8.5, 8.658], [5.921, 6.785, 0.357], [0.312, 1.209, 1.351], [9.108, 0.503, 5.769], [7.78, 4.718, 8.339], [7.816, 1.173, 2.186], [10.664, 8.303, 4.86], [3.582, 1.71, 3.397], [0.082, 5.477, 6.509], [5.928, 3.887, 2.751]], "Lu": [[10.514, 9.419, 9.278], [6.599, 9.295, 4.058], [2.36, 1.075, 9.472], [2.736, 5.436, 4.455], [5.245, 3.363, 10.275], [8.548, 9.001, 1.262], [8.79, 3.635, 4.98], [2.076, 0.002, 6.11]], "O": [[9.389, 5.526, 1.612], [2.428, 3.49, 3.592], [7.728, 0.47, 4.155], [6.743, 10.133, 1.949], [5.826, 10.624, 5.669], [0.181, 10.198, 5.384], [2.063, 2.903, 8.411], [6.939, 2.968, 8.911], [4.443, 6.513, 5.966], [10.68, 7.549, 6.738], [6.929, 7.382, 4.886], [1.986, 8.791, 2.248], [9.364, 6.418, 5.124], [0.189, 4.342, 4.775], [6.544, 0.14, 8.88], [8.899, 4.396, 10.151], [3.685, 0.979, 7.428], [4.12, 7.467, 0.64], [8.618, 10.301, 10.193], [9.996, 1.9, 4.643], [4.054, 0.036, 1.89], [4.168, 3.082, 1.863], [9.647, 8.07, 3.057], [4.6, 2.372, 5.194], [0.793, 0.019, 10.598], [6.61, 5.578, 6.798], [0.478, 5.486, 8.499], [8.716, 6.496, 8.45], [4.496, 8.473, 3.858], [8.836, 9.059, 7.993], [2.281, 5.843, 2.436], [3.608, 9.053, 6.744], [7.124, 7.339, 2.017], [9.739, 7.898, 10.685], [6.409, 8.54, 7.625], [1.162, 5.43, 0.167], [3.469, 4.551, 10.59], [4.296, 1.459, 10.221], [1.556, 1.307, 2.93], [6.657, 1.558, 0.479], [3.505, 6.619, 8.455], [2.12, 4.82, 6.523], [9.273, 2.064, 0.466], [6.049, 5.781, 9.304], [9.276, 1.025, 7.781], [6.666, 8.572, 10.458], [8.045, 3.214, 2.49], [9.231, 4.277, 6.977], [5.903, 1.857, 3.233], [6.149, 4.825, 1.043], [9.496, 0.056, 2.095], [1.811, 2.038, 5.575], [7.235, 4.927, 4.116], [0.1, 3.281, 2.151], [4.814, 5.107, 3.915], [1.971, 7.583, 4.905], [1.544, 10.022, 8.13], [3.233, 10.651, 4.35], [1.448, 7.94, 9.941], [1.658, 2.406, 0.279], [4.143, 9.713, 9.423], [8.653, 9.173, 5.409], [4.348, 4.199, 7.959], [7.55, 2.199, 5.918]], "Zr": [[2.193, 7.271, 1.062], [5.351, 10.709, 0.299], [2.36, 4.85, 8.94], [10.091, 6.045, 10.142], [8.505, 6.409, 3.165], [8.233, 1.463, 9.44], [2.186, 3.95, 1.452], [3.26, 2.902, 6.708]]}}, "structure_relaxed_by_dft": {"cubic_cell_side_angstrom": 10.729, "positions_angstrom": {"Al": [[6.241, 1.475, 4.982], [9.285, 3.739, 1.255], [3.36, 9.533, 2.956], [5.947, 5.89, 5.072], [4.998, 5.891, 7.72], [7.429, 9.289, 9.017], [3.657, 7.972, 5.334], [0.799, 2.706, 4.072]], "Hf": [[8.16, 7.611, 6.7], [5.176, 10.253, 7.486], [2.814, 8.492, 8.626], [5.912, 6.788, 0.367], [0.315, 1.19, 1.362], [9.092, 0.484, 5.764], [7.749, 4.715, 8.331], [7.798, 1.175, 2.19], [10.636, 8.292, 4.851], [3.577, 1.708, 3.4], [0.082, 5.474, 6.503], [5.916, 3.879, 2.744]], "Lu": [[10.497, 9.395, 9.234], [6.584, 9.269, 4.031], [2.363, 1.055, 9.456], [2.703, 5.42, 4.445], [5.244, 3.35, 10.267], [8.551, 8.991, 1.262], [8.767, 3.615, 4.98], [2.08, 0.01, 6.083]], "O": [[9.383, 5.509, 1.614], [2.427, 3.483, 3.558], [7.717, 0.472, 4.151], [6.729, 10.119, 1.938], [5.807, 10.596, 5.655], [0.177, 10.184, 5.378], [2.075, 2.905, 8.406], [6.938, 2.957, 8.883], [4.431, 6.501, 5.958], [10.653, 7.553, 6.742], [6.916, 7.357, 4.873], [1.96, 8.785, 2.253], [9.347, 6.419, 5.127], [0.197, 4.346, 4.761], [6.536, 0.153, 8.856], [8.873, 4.372, 10.144], [3.686, 0.982, 7.419], [4.117, 7.479, 0.679], [8.6, 10.281, 10.168], [9.997, 1.886, 4.65], [4.048, 0.034, 1.878], [4.172, 3.078, 1.854], [9.636, 8.045, 3.044], [4.611, 2.372, 5.189], [0.789, 10.72, 10.593], [6.599, 5.572, 6.781], [0.473, 5.466, 8.483], [8.709, 6.488, 8.44], [4.48, 8.439, 3.838], [8.795, 9.057, 7.953], [2.225, 5.841, 2.431], [3.602, 9.037, 6.723], [7.112, 7.338, 2.015], [9.722, 7.876, 10.659], [6.376, 8.513, 7.616], [1.164, 5.413, 0.155], [3.478, 4.574, 10.586], [4.294, 1.451, 10.209], [1.558, 1.284, 2.936], [6.651, 1.565, 0.478], [3.501, 6.616, 8.44], [2.121, 4.82, 6.524], [9.268, 2.054, 0.478], [6.047, 5.795, 9.286], [9.286, 1.015, 7.78], [6.637, 8.572, 10.433], [8.026, 3.216, 2.494], [9.207, 4.286, 6.973], [5.898, 1.845, 3.229], [6.15, 4.834, 1.045], [9.482, 0.054, 2.114], [1.846, 2.053, 5.529], [7.211, 4.915, 4.116], [0.093, 3.249, 2.177], [4.794, 5.108, 3.896], [1.951, 7.576, 4.909], [1.542, 10.015, 8.099], [3.259, 10.621, 4.333], [1.447, 7.916, 9.912], [1.644, 2.4, 0.278], [4.131, 9.695, 9.407], [8.631, 9.151, 5.384], [4.357, 4.205, 7.951], [7.537, 2.176, 5.928]], "Zr": [[2.174, 7.268, 1.057], [5.349, 10.681, 0.295], [2.358, 4.854, 8.929], [10.068, 6.021, 10.122], [8.491, 6.395, 3.164], [8.236, 1.47, 9.432], [2.193, 3.944, 1.435], [3.273, 2.909, 6.711]]}}, "run_times": ["melt and quench on the learned potential PET-MAD-S 1.6 (with VASP's single points, to correct its pressure), 6 runs (98 to 103 atoms): 9,870 to 13,454 s each on 4 vCPUs (AMD EPYC).", "r²SCAN+rVV10 relaxation in VASP, 6 runs (98 to 103 atoms): 803 to 2,819 s each on 16 vCPUs (AMD EPYC, Intel Xeon).", "r²SCAN response to a field in VASP, 4 runs (98 to 101 atoms): 1,234 to 3,150 s each on 16 vCPUs (AMD EPYC, Intel Xeon).", "r²SCAN+rVV10 force constants in VASP, 4 runs (98 to 101 atoms): 800 to 1,783 s each on 16 vCPUs (AMD EPYC, Intel Xeon).", "r²SCAN+rVV10 elastic constants in VASP, 6 runs (98 to 103 atoms): 858 to 1,675 s each on 16 vCPUs (AMD EPYC, Intel Xeon).", "HSE06 levels in VASP, 4 runs (98 to 101 atoms): 183 to 473 s each on 16 vCPUs (AMD EPYC).", "r²SCAN optical spectrum in VASP, 4 runs (98 to 101 atoms): 494 to 1,454 s each on 16 vCPUs (AMD EPYC)."]}